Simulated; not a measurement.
{"material": "amorphous Zr₇₀Ti₃₀ oxide", "nominal_atomic_percent": {"O": 66.67, "Ti": 10.0, "Zr": 23.33}, "how_its_cells_were_made": "The learned potential PET-MAD-S 1.6 cooled 6 melts of about 100 atoms (starting temperature 3600 to 3900 K) at 79 to 240 K/ps, with its pressure corrected to DFT's, to 45% of their starting temperature, and then to 300 K in a few ps. VASP, in r²SCAN+rVV10 without spin, then relaxed each glass's atoms and volume at 0 K. Springs kept the hot anions from pairing. So fast a quench leaves more disorder than a real glass has, and the composition may really crystallise or unmix.", "cells": 6, "density": {"method": "The volume that VASP's r²SCAN+rVV10 gave after the learned potential's quench.", "known_error": "It was 4% from the measured density (root mean square) in 45 oxide glasses and dense films.", "g_per_cm3": 5.09}, "thermal_conductivity": {"method": "Calculated by the harmonic theory of Allen and Feldman, in r²SCAN+rVV10 without spin, by our plane-wave PAW DFT code. That relaxed each cell's atoms again at its volume, to 0.003 eV/Å, and found its force constants by perturbation theory, at 500 eV and Γ. They were interpolated to 4×4×4 wavevectors, with the long-ranged forces of the Born charges. A mode's diffusivity sums its couplings to the others by the heat flux, and we gave that sum's delta function a Gaussian's standard deviation of 1.1 to 1.2 meV, which is four spacings of the lower half of the modes. The modes have Bose–Einstein statistics, and the structure is frozen at every temperature. Anharmonicity, the long free paths of sound waves, any electrons' heat and a film's interfaces are left out.", "known_error": "It usually reads low, and it failed its check on films. For about 55 bulk oxide glasses at room temperature, it gave a median 0.8 of the measured value, and 0.65 to 1.1 for eight in ten. About a quarter of those were measured as diffusivities, which we multiplied by our own heat capacities. For 19 oxide and nitride films the median was 0.8 too, but that range was 0.5 to 1.6, and it predicted the changes between one laboratory's films no better than assuming none. In–Zn and In–Ga–Zn oxides read 0.45 to 0.75, and no oxide of Hf or Zr could be checked. Other temperatures are nearly unchecked, and the cold values can be much lower still, as Si₃N₄'s was at 100 K.", "numerical_tests": "In tests on three to fourteen oxide cells each, other k-points, a higher cutoff or HSE06 moved the value at 300 K by under 2%. Twice the atoms moved Al₂O₃'s by 2%, and SiO₂'s by −1 ± 8%. VASP's force constants, with our own sum, agreed within 3% in two cells.", "cautions": ["Some of these results are doubtful; see the notes after them."], "at_300_k_w_per_m_k": 1.1, "its_standard_error_over_the_cells": 0.02, "by_cell_at_300_k_w_per_m_k": {"1": 1.06, "2": 1.08, "3": 1.11, "4": 1.12, "5": 1.15, "6": 1.06}, "thermal_diffusivity_at_300_k_mm2_per_s": 0.424, "by_temperature_w_per_m_k": {"100 K": 0.502, "150 K": 0.733, "200 K": 0.899, "250 K": 1.02, "300 K": 1.1, "400 K": 1.2, "500 K": 1.25, "600 K": 1.29}, "notes_on_the_results": {"cautions": ["In cell 3, some interpolated modes away from Γ are imaginary, and are left out."]}}, "minimum_thermal_conductivity": {"method": "Cahill and Pohl's formula, for comparison, with the speeds of sound from Voigt's averages of VASP's r²SCAN+rVV10 elastic constants. For those a learned potential proposed how the ions follow a strain.", "known_error": "For about 75 oxides and nitrides, the value at 300 K was a median 1.0 times the measured one, and 0.7 to 1.6 for eight in ten. Such cells' Young's moduli average about a fifth under the measured ones, so the speeds are probably a tenth low.", "longitudinal_and_transverse_speeds_km_per_s": [6.37, 3.27], "at_300_k_w_per_m_k": 1.1, "at_high_temperature_w_per_m_k": 1.4}, "thermodynamics": {"method": "Our harmonic sums over the same r²SCAN+rVV10 modes of our DFT code, at constant volume.", "known_error": "They weren't checked against measurements. They leave out anharmonicity, expansion, the glass transition and the configurational entropy.", "heat_capacity_j_per_g_k": {"100 K": 0.187, "150 K": 0.302, "200 K": 0.392, "250 K": 0.459, "300 K": 0.508, "400 K": 0.569, "500 K": 0.604, "600 K": 0.625}, "vibrational_entropy_at_300_k_j_per_k_and_mole_of_atoms": 18.0, "zero_point_energy_mev_per_atom": 70.4}, "vibrations": {"method": "Our sums over the same harmonic r²SCAN+rVV10 modes and Allen–Feldman diffusivities of our DFT code, with the cells pooled. A participation ratio is 1 where all atoms share a mode's energy equally.", "known_error": "They weren't checked against measurements. In four cells of various glasses, VASP's wavenumbers agreed within about 5 cm⁻¹ (root mean square). So small a cell describes the lowest band poorly, and overstates a localised mode's participation ratio.", "columns": ["per cent of the modes", "their mean diffusivity in mm²/s", "per cent of the conductivity at 300 K", "their mean participation ratio at Γ", "per cent of the infrared intensity at Γ, by the Born charges of every cell"], "by_wavenumber_per_cm": {"0 to 50": [0.9, 1.376, 4.0, 0.11, 0.1], "50 to 100": [4.5, 0.687, 9.7, 0.29, 0.8], "100 to 150": [7.8, 0.554, 13.3, 0.31, 1.7], "150 to 200": [8.8, 0.493, 12.9, 0.38, 3.7], "200 to 250": [9.0, 0.45, 11.7, 0.44, 7.5], "250 to 300": [9.2, 0.408, 10.2, 0.47, 10.9], "300 to 350": [8.7, 0.373, 8.4, 0.48, 13.1], "350 to 400": [8.0, 0.354, 6.9, 0.46, 13.1], "400 to 450": [7.9, 0.342, 6.1, 0.43, 12.6], "450 to 500": [7.7, 0.319, 5.1, 0.4, 11.0], "500 to 550": [6.8, 0.296, 3.9, 0.36, 9.3], "550 to 600": [5.5, 0.283, 2.7, 0.32, 5.8], "600 to 650": [3.6, 0.26, 1.5, 0.3, 3.5], "650 to 700": [3.0, 0.297, 1.2, 0.33, 1.9], "700 to 750": [3.4, 0.295, 1.3, 0.28, 1.8], "750 to 800": [2.9, 0.253, 0.8, 0.2, 1.4], "800 to 850": [1.6, 0.229, 0.4, 0.11, 1.4], "850 to 900": [0.5, 0.151, 0.1, 0.05, 0.3], "900 to 950": [0.1, 0.035, 0.0, 0.04, 0.1]}}, "dielectric_response": {"method": "Perturbation theory in r²SCAN+rVV10 by our DFT code, on a shifted 2×2×2 mesh, with the ions' part from the harmonic modes at Γ. One soft mode can dominate that part in a cell, so these are medians over every cell.", "known_error": "These weren't themselves checked against measurements. In 356 oxide cells both constants were a median 2% above those of a method in VASP, whose static constant erred by about 25% against measured oxides. That one was 1.6 to 1.8 times too high for five of nine films with much La or Zr, and only 0.4 to 0.6 of the four highest measured constants, those of Nb₂O₅, SrTa₂O₆, LaLuO₃ and a bismuth borate.", "electronic_dielectric_constant": 5.04, "static_dielectric_constant": 26.3, "mean_born_charges_e": {"O": -2.61, "Ti": 5.01, "Zr": 5.34}}, "notes_on_the_results": {"remarks": ["1 of the 6 melts showed Bragg peaks at first, and ended amorphous only when cooled again, faster."]}, "run_times": ["r²SCAN+rVV10 relaxation, perturbation theory with a field and Allen–Feldman sums in our DFT code, 6 runs (99 to 102 atoms): 480 to 622 s each on 16 vCPUs (AMD EPYC)."]}